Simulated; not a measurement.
{"formula": "C8H8CuF6N4Sb", "space_group": "P-1", "property": "relaxed structure and formation energy", "method": {"name": "r²SCAN+rVV10", "program": "dft", "known_error": "On molecular and organic crystals with hydrogen in our tests, none with a Hubbard U, it put 14 formation energies 0.1 eV per atom below their measured enthalpies, and made volumes 5% too small, on average. Its competing phases and elements may have used any of our builds. Put on one zero, their energies agreed within 0.13 meV per atom in nine of ten, but about one magnetic run in fifty ended in another state."}, "notes": ["DFT took every step of the relaxation. No distortion of lower symmetry was looked for, except any that an order of spins or orbitals brings, so the crystal may be unstable against one.", "The values with spin–orbit coupling rest on a further run, with no atom moved. All the others leave it out.", "The hull is built from a list of measured and predicted phases of these elements, in the same method. Most of those were relaxed by a learned potential and then loosely by DFT, which in a few left the potential's cell as it was.", "In our tests the cohesive energies of 22 transition metals missed by 0.4 eV per atom on average, and a compound carries its elements' errors in proportion.", "The formation energy leaves out zero-point energy, which matters with so much hydrogen.", "An organic compound can lie far above the hull and still keep, since its bonds change only over high barriers.", "The groups are judged by their atoms' distances, and leave out bonds to metals.", "A label such as C1 counts that element's sites, in the structure's order.", "Our list of phases has no other structure of this formula, so none was compared.", "r²SCAN+rVV10 puts Cu's and Ag's filled d levels too high, so such a compound's gap is typically 0.6 to 1.1 eV too narrow, and can close."], "caution": "Some of these results are doubtful; see the notes after them.", "structure": {"cell": {"a": 7.677, "b": 8.329, "c": 10.551, "alpha": 87.17, "beta": 85.87, "gamma": 68.04}, "sites": [["Cu", "2i", 0.2191, 0.0777, 0.2595], ["Sb", "2i", 0.0452, 0.6892, 0.2088], ["C", "2i", 0.1029, 0.6903, 0.6079], ["C", "2i", 0.1677, 0.7461, 0.8059], ["C", "2i", 0.2832, 0.5673, 0.5929], ["C", "2i", 0.3478, 0.6221, 0.7887], ["C", "2i", 0.3852, 0.1614, 0.0285], ["C", "2i", 0.4375, 0.8792, 0.4665], ["C", "2i", 0.515, 0.1302, 0.9264], ["C", "2i", 0.56, 0.8478, 0.5623], ["N", "2i", 0.0441, 0.7798, 0.7152], ["N", "2i", 0.3689, 0.0315, 0.1034], ["N", "2i", 0.3755, 0.0322, 0.4034], ["N", "2i", 0.407, 0.5315, 0.6827], ["H", "2i", 0.0039, 0.7176, 0.534], ["H", "2i", 0.1202, 0.8178, 0.8926], ["H", "2i", 0.2904, 0.292, 0.0497], ["H", "2i", 0.3896, 0.7807, 0.4372], ["H", "2i", 0.3279, 0.4989, 0.5044], ["H", "2i", 0.446, 0.5938, 0.8631], ["H", "2i", 0.5258, 0.2355, 0.8659], ["H", "2i", 0.6098, 0.7243, 0.6129], ["F", "2i", 0.0537, 0.1201, 0.9047], ["F", "2i", 0.0857, 0.4305, 0.8654], ["F", "2i", 0.1588, 0.2107, 0.6715], ["F", "2i", 0.1497, 0.4985, 0.3225], ["F", "2i", 0.1801, 0.8073, 0.2855], ["F", "2i", 0.2546, 0.5917, 0.0917]], "relaxed_in": "r²SCAN+rVV10", "before_relaxation": {"source": "a measured one from the Crystallography Open Database", "space_group": "P-1", "cell": {"a": 7.973, "b": 8.487, "c": 10.894, "alpha": 89.84, "beta": 84.92, "gamma": 63.86}, "sites": [["Cu", "2i", 0.2275, 0.0295, 0.2668], ["Sb", "2i", 0.0964, 0.6644, 0.2162], ["C", "2i", 0.1001, 0.6744, 0.6153], ["C", "2i", 0.149, 0.7485, 0.804], ["C", "2i", 0.2771, 0.5343, 0.6056], ["C", "2i", 0.3254, 0.609, 0.7935], ["C", "2i", 0.3463, 0.1452, 0.0339], ["C", "2i", 0.3852, 0.925, 0.508], ["C", "2i", 0.4619, 0.136, 0.9308], ["C", "2i", 0.4961, 0.9137, 0.6003], ["N", "2i", 0.0356, 0.7833, 0.7147], ["N", "2i", 0.3839, 0.0081, 0.1054], ["N", "2i", 0.3875, 0.0109, 0.4058], ["N", "2i", 0.3919, 0.5001, 0.6941], ["H", "2i", 0.0246, 0.6932, 0.5512], ["H", "2i", 0.1081, 0.8203, 0.8754], ["H", "2i", 0.2392, 0.2495, 0.0547], ["H", "2i", 0.3059, 0.8709, 0.5171], ["H", "2i", 0.3174, 0.4613, 0.5348], ["H", "2i", 0.4005, 0.59, 0.8579], ["H", "2i", 0.4309, 0.2352, 0.8841], ["H", "2i", 0.4901, 0.8514, 0.6695], ["F", "2i", 0.023, 0.1338, 0.8733], ["F", "2i", 0.0454, 0.433, 0.8537], ["F", "2i", 0.0937, 0.2445, 0.6542], ["F", "2i", 0.2154, 0.4555, 0.301], ["F", "2i", 0.2426, 0.762, 0.2891], ["F", "2i", 0.2811, 0.5619, 0.0826]]}}, "values": {"formation_energy_eV_per_atom": -0.656, "energy_above_hull_meV_per_atom": 233, "cohesive_energy_eV_per_atom": 4.65, "band_gap_eV": 1.81, "gap_is_direct": true, "least_direct_gap_eV": 1.81, "density_g_per_cm3": 2.45, "volume_Å3_per_atom": 11.14, "magnetic_order": "none", "formation_energy_with_spin_orbit_eV_per_atom": -0.654, "band_gap_with_spin_orbit_eV": 1.78, "least_direct_gap_with_spin_orbit_eV": 1.78, "covalent_groups_of_non_metals_per_formula_unit": {"C4H4N2": 2}, "dimensions_of_bonding": 1, "is_polar": false, "nearest_neighbours_Å": {"C–H": 1.08, "C–N": 1.33, "Sb–F": 1.89, "Cu–N": 1.91}, "neighbours": {"Cu": "3 N (1 at 1.91, 1 at 1.93 and 1 at 1.94 Å) and 1 F at 2.38 Å [CuN₃F, with angles of 93 to 128°]", "Sb": "6 F (3 at 1.89, 2 at 1.90 and 1 at 1.91 Å) [SbF₆ octahedron]", "C1, C2, C3, C4, C5, C6, C7 and C8": "1 H at 1.08 Å, 1 N at 1.33 to 1.35 Å and 1 C at 1.38 to 1.39 Å (N–C–C 121 to 122°)", "N1, N2 and N3": "2 C at 1.34 to 1.35 Å (117° apart) and 1 Cu at 1.91 to 1.94 Å", "N4": "2 C at 1.33 Å (116° apart)", "H1, H2, H3, H4, H5, H6, H7 and H8": "1 C at 1.08 Å", "F1, F2, F3, F4 and F6": "1 Sb at 1.89 to 1.90 Å", "F5": "1 Sb at 1.91 Å and 1 Cu at 2.38 Å (Sb–F–Cu 138°)"}, "lowest_mixture_of_other_formulas": [{"formula": "(NH4)2SbF5", "space_group": "P2_1/m", "share_of_atoms": 0.352, "formation_energy_eV_per_atom": -1.366, "structure_is_from": "the Materials Project"}, {"formula": "C", "share_of_atoms": 0.286}, {"formula": "NH4SbF6", "space_group": "C2/c", "share_of_atoms": 0.165, "formation_energy_eV_per_atom": -1.826, "structure_is_by_analogy": true}, {"formula": "NH4HF2", "space_group": "Pmna", "share_of_atoms": 0.088, "formation_energy_eV_per_atom": -1.183, "structure_is_from": "the Materials Project"}, {"formula": "N2", "space_group": "P4_2/mnm", "share_of_atoms": 0.074, "formation_energy_eV_per_atom": -0.047, "structure_is_from": "the Materials Project"}, {"formula": "Cu", "share_of_atoms": 0.036}], "energy_above_that_mixture_meV_per_atom": 233}, "measured": ["The calculation began from the structure of COD 4104368 (Journal of the American Chemical Society, 2009, doi:10.1021/ja808761d)."], "notes_on_the_results": {"notes": ["The crystal's relaxation moved far from the starting structure.", "Its volume ends 5% smaller than in the measured structure from which it began. The calculation leaves out thermal and zero-point expansion.", "Through its 3 N and 1 F, Cu shares a corner with 1 Sb. Through its 6 F, Sb shares a corner with 1 Cu. That count leaves out C.", "The strongest bonds, judged by their lengths, form chains, and the shortest contact between those is H–H at 2.17 Å. Between atoms other than H it is C–F at 2.95 Å.", "The formation energy is relative to fcc Cu, rhombohedral Sb, graphite, N₂ molecules, H₂ molecules and F₂ molecules.", "No moments survive from a start with parallel spins.", "The band gap is direct, at Γ. The valence bands are as high at the zone-boundary point k = (0.5, 0, 0), to within 0.01 eV. Here k is in the reciprocal axes of the conventional cell."]}, "run_times": {"relaxation_and_ground_state": ["The learned potential PET-MAD, first guess at the structure, which DFT may not use (56 atoms): 1.8 min on 4 vCPUs (AMD EPYC).", "r²SCAN+rVV10 single point, 3 runs (56 atoms): from 8 s (12 k-points) to 20 s (18 k-points, spin-polarised) on 16 vCPUs (AMD EPYC), summing to 45 s.", "r²SCAN+rVV10 relaxation, 5 runs (56 atoms): from 28 s (60 k-points, 2 steps) to 63 s (18 k-points, 12 steps) on 16 vCPUs (AMD EPYC), summing to 3.5 min.", "r²SCAN+rVV10 single point with band energies, 2 runs (56 atoms, 18 k-points): 19 s (bands at 30 k-points) and 39 s (bands at 95 k-points) on 16 vCPUs (AMD EPYC).", "r²SCAN+rVV10+SOC single point with band energies (56 atoms, 12 k-points, bands at 12 k-points): 35 s on 16 vCPUs (AMD EPYC).", "Together these used 1.7 vCPU-hours."]}}